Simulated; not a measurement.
{"formula": "NaCaB5O6(OH)6·5H2O", "space_group": "P-1", "property": "the elastic constants, and the bulk, shear and Young's moduli", "method": {"name": "small strains, starting from the crystal as relaxed in LAK", "program": "VASP 6.6.1", "run_in": "LAK", "as_run": ["VASP strained the relaxed crystal, in LAK."], "in_general": "The cell is strained slightly along each independent direction, its atoms are relaxed, and the elastic constants are read from the stresses, in the ground state's own method and magnetic order. The moduli are Hill's means for a dense polycrystal at 0 K. They say how a perfect crystal gives at first, and nothing of when it yields or breaks. Our DFT code, VASP or ABINIT gives the forces and stresses, and our own scripts fit the constants to them. Outside our DFT code they also relax the atoms, and they correct VASP's stress for its cutoff."}, "notes": ["VASP strained the relaxed crystal, in LAK."], "values": {"bulk_modulus_in_GPa": 44, "shear_modulus_in_GPa": 19, "Young's_modulus_in_GPa": 50}, "structure": {"cell": {"a": 6.627, "b": 8.73, "c": 12.768, "alpha": 105.45, "beta": 90.56, "gamma": 108.64}, "sites": [["Na", "2i", 0.2461, 0.4786, 0.0013], ["Ca", "2i", 0.3022, 0.1426, 0.5272], ["H", "2i", 0.0324, 0.7864, 0.5517], ["H", "2i", 0.0898, 0.5809, 0.8442], ["H", "2i", 0.07, 0.0855, 0.7114], ["H", "2i", 0.0911, 0.1049, 0.9186], ["H", "2i", 0.123, 0.1461, 0.1113], ["H", "2i", 0.1153, 0.398, 0.3224], ["H", "2i", 0.1388, 0.8235, 0.8161], ["H", "2i", 0.1895, 0.4371, 0.6321], ["H", "2i", 0.2971, 0.0763, 0.7315], ["H", "2i", 0.3272, 0.1898, 0.971], ["H", "2i", 0.2874, 0.5766, 0.4771], ["H", "2i", 0.327, 0.8061, 0.0893], ["H", "2i", 0.333, 0.799, 0.9642], ["H", "2i", 0.4335, 0.5341, 0.6422], ["H", "2i", 0.3969, 0.364, 0.8057], ["H", "2i", 0.4917, 0.4437, 0.1766], ["B", "2i", 0.1008, 0.6504, 0.2264], ["B", "2i", 0.2192, 0.7625, 0.4258], ["B", "2i", 0.2123, 0.1895, 0.2756], ["B", "2i", 0.3316, 0.9493, 0.2994], ["B", "2i", 0.4294, 0.8245, 0.7703], ["O", "2i", 0.0026, 0.4819, 0.8651], ["O", "2i", 0.0615, 0.1093, 0.1732], ["O", "2i", 0.0739, 0.84, 0.4935], ["O", "2i", 0.091, 0.6253, 0.3279], ["O", "2i", 0.1506, 0.3187, 0.353], ["O", "2i", 0.1824, 0.1949, 0.9798], ["O", "2i", 0.2069, 0.8003, 0.2086], ["O", "2i", 0.2115, 0.0657, 0.3326], ["O", "2i", 0.2222, 0.1483, 0.7133], ["O", "2i", 0.2436, 0.7627, 0.8165], ["O", "2i", 0.322, 0.431, 0.6019], ["O", "2i", 0.336, 0.6976, 0.491], ["O", "2i", 0.38, 0.8968, 0.3932], ["O", "2i", 0.3946, 0.7718, 0.0231], ["O", "2i", 0.4312, 0.2638, 0.2415], ["O", "2i", 0.4668, 0.9698, 0.7425], ["O", "2i", 0.4841, 0.4675, 0.8595]], "relaxed_in": "LAK", "starting_structure": "a measured one from the Crystallography Open Database"}, "notes_on_the_results": {"notes": ["Elastic constants in GPa (atoms relaxed under strains of about 1%, x along a and y in the plane of a and b): C₁₁ = 84.7, C₁₂ = 23.1, C₁₃ = 25.0, C₂₂ = 93.6, C₂₃ = 29.7, C₃₃ = 70.9, C₄₄ = 19.3, C₅₅ = 13.9, C₆₆ = 13.6, C₁₄ = 1.1, C₁₅ = 1.2, C₁₆ = 2.0, C₂₄ = −5.1, C₂₅ = 1.3, C₂₆ = 3.9, C₃₄ = −0.6, C₃₅ = 0.3, C₃₆ = 3.9, C₄₅ = 4.3, C₄₆ = 2.1, C₅₆ = −0.4.", "A polycrystal, by Hill's mean: bulk modulus 44.2 GPa, shear modulus 19.1 GPa, Young's modulus 50.1 GPa, Poisson's ratio 0.31."]}, "run_times": {"this_calculation": ["The learned potential PET-OMat, finite-difference Hessian to precondition DFT's relaxation, 13 runs (80 atoms): 53 s to 1.8 min each on 4 vCPUs, summing to 18 min.", "VASP, LAK relaxation in a fixed cell for the elastic constants, 13 runs (80 atoms, 30 k-points): from 59 min (8 steps) to 2.3 h (19 steps) on 32 vCPUs, summing to 19 h.", "Together these used 606 vCPU-hours."]}}